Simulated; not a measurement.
{"formula": "Y2Ni4CuGe3", "space_group": "P-4m2", "property": "relaxed structure and formation energy", "method": {"name": "r²SCAN", "program": "dft", "known_error": "On alloys and other crystals with few anions or none in our tests, it missed measured formation enthalpies by 0.05 eV per atom and volumes by 1.5% on average. Its competing phases and elements may have used any of our builds. Put on one zero, their energies agreed within 0.13 meV per atom in nine of ten, but about one magnetic run in fifty ended in another state."}, "notes": ["A learned potential took the relaxation's first steps, and DFT finished it. No distortion of lower symmetry was looked for, except any that an order of spins or orbitals brings, so the crystal may be unstable against one.", "The hull is built from a list of measured and predicted phases of these elements, in the same method. Most of those were relaxed by a learned potential and then loosely by DFT, which in a few left the potential's cell as it was.", "In our tests the cohesive energies of 22 transition metals missed by 0.4 eV per atom on average, and a compound carries its elements' errors in proportion.", "The states at the Fermi level are averaged over about 0.1 eV.", "A label such as Ni1 counts that element's sites, in the structure's order.", "The formation energy is relative to hcp Y (ferromagnetic in r²SCAN, unlike the real metal; the moments lower that metal by about 40 meV per Y atom), ferromagnetic fcc Ni, fcc Cu and diamond Ge.", "Our list of phases has no other structure of this formula, so none was compared."], "values": {"formation_energy_eV_per_atom": -0.616, "energy_above_hull_meV_per_atom": 6, "cohesive_energy_eV_per_atom": 4.85, "band_gap_eV": 0.0, "states_at_fermi_level_per_eV_per_atom": 0.64, "unenhanced_sommerfeld_coefficient_mJ_per_K2_per_mol_of_atoms": 1.5, "density_g_per_cm3": 7.42, "volume_Å3_per_atom": 15.53, "magnetic_order": "none", "dimensions_of_bonding": 3, "is_polar": false, "nearest_neighbours_Å": {"Ni–Ge": 2.31, "Ni–Cu": 2.35, "Y–Ni": 3.07}, "neighbours": {"Y": "8 Ni (4 at 3.07 and 4 at 3.15 Å), 6 Ge (4 at 3.08 and 2 at 3.10 Å) and 2 Cu at 3.10 Å [1 more Ge at 3.68 Å]", "Ni1 and Ni2": "4 Ge at 2.37 Å, 4 Ni at 2.85 Å and 4 Y at 3.15 Å", "Ni3": "3 Ge (1 at 2.31 and 2 at 2.35 Å), 2 Cu at 2.35 Å and 4 Y at 3.07 Å", "Cu": "4 Ni at 2.35 Å, 4 Ge at 2.85 Å and 4 Y at 3.10 Å [distorted cuboctahedron]", "Ge1": "4 Ni at 2.35 Å, 4 Cu at 2.85 Å and 4 Y at 3.10 Å [distorted cuboctahedron]", "Ge2": "5 Ni (1 at 2.31 and 4 at 2.37 Å) and 4 Y at 3.08 Å [1 more Y at 3.68 Å]"}, "shortest_distances_of_other_pairs_Å": {"Ge–Ge": 3.8}, "lowest_mixture_of_other_formulas": [{"formula": "YNi3Ge2", "space_group": "C2/m", "share_of_atoms": 0.6, "formation_energy_eV_per_atom": -0.621, "structure_is_from": "Alexandria"}, {"formula": "YNiGe", "space_group": "Pnma", "share_of_atoms": 0.3, "formation_energy_eV_per_atom": -0.831, "structure_is_from": "the Materials Project"}, {"formula": "Cu", "share_of_atoms": 0.1}], "energy_above_that_mixture_meV_per_atom": 6}, "structure": {"cell": {"a": 4.03, "c": 9.563}, "sites": [["Y", "2g", 0, 0.5, 0.2534], ["Ni", "1a", 0, 0, 0], ["Ni", "1b", 0.5, 0.5, 0], ["Ni", "2g", 0, 0.5, 0.6274], ["Cu", "1c", 0.5, 0.5, 0.5], ["Ge", "1d", 0, 0, 0.5], ["Ge", "2g", 0, 0.5, 0.8687]], "relaxed_in": "r²SCAN", "before_relaxation": {"source": "a calculated one from the Alexandria database", "space_group": "P-4m2", "cell": {"a": 4.041, "c": 9.756}, "sites": [["Y", "2g", 0, 0.5, 0.254], ["Ni", "1a", 0, 0, 0], ["Ni", "1b", 0.5, 0.5, 0], ["Ni", "2g", 0, 0.5, 0.6307], ["Cu", "1c", 0.5, 0.5, 0.5], ["Ge", "1d", 0, 0, 0.5], ["Ge", "2g", 0, 0.5, 0.869]]}}, "notes_on_the_results": {"notes": ["No lower state came from starting with parallel or opposed spins."]}, "run_times": {"relaxation_and_ground_state": ["The learned potential PET-OMat, first guess at the structure, which DFT may not use (10 atoms): 9 s on 4 vCPUs (Intel Xeon).", "r²SCAN single point, 10 runs: from 10 s (10 atoms, 196 k-points, light settings) to 66 s (20 atoms, 98 k-points, spin-polarised, light settings) on 4 vCPUs (AMD EPYC), summing to 4.0 min.", "r²SCAN single point, 2 runs (20 atoms, spin-polarised, light settings): 33 s (128 k-points) and 35 s (108 k-points) on 16 vCPUs (AMD EPYC).", "r²SCAN relaxation (10 atoms, 256 k-points, 6 steps): 36 s on 4 vCPUs (AMD EPYC).", "r²SCAN relaxation (10 atoms, 576 k-points, 5 steps): 17 s on 16 vCPUs (AMD EPYC).", "r²SCAN single point with band energies (10 atoms, 294 k-points, bands at 148 k-points): 12 s on 16 vCPUs (AMD EPYC).", "Together these used 45 vCPU-minutes."]}}